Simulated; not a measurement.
{"formula": "Sc5PdIn4", "space_group": "P4/mmm", "property": "Bader charges", "method": {"name": "r²SCAN, with Bader's analysis of the density", "program": "our DFT code", "known_error": "In our tests on over 100 crystals, our DFT code's and VASP's mean charges of an element differed by 0.01 e in the median, and by about 0.3 e at most, in perchlorates, where our DFT code's match a calculation with all the electrons."}, "notes": ["Sites are numbered by element in the order of the structure's list, and are given only where an element's atoms differ by 0.05 e or more.", "A Bader charge is not an oxidation state: in a salt it's usually smaller, and in an alloy it also counts how the atoms share the space.", "Our own script averages the atoms' charges, and gives any maximum of the density on a bond between two like atoms of a non-metal or metalloid to those atoms.", "Electrons between the atoms, as in an electride, count as an atom's unless the density has a maximum there.", "The remaining notes are on the crystal's structure and ground state.", "r²SCAN can give a metal moments that are too large, or that the real one lacks, and can choose the wrong order."], "caution": "The crystal's structure or ground state is in some doubt; see the notes after the results.", "values": {"mean_charges_e": {"Sc": 1.35, "Pd": -1.73, "In": -1.26}, "charges_of_unlike_sites_e": {"Sc1": 1.27, "Sc2": 1.27, "Sc3": 1.48}, "mean_basin_volumes_Å3": {"Sc": 13.1, "Pd": 25.5, "In": 30.9}}, "structure": {"cell": {"a": 3.242, "c": 20.45}, "sites": [["Sc", "1a", 0, 0, 0], ["Sc", "2g", 0, 0, 0.2102], ["Sc", "2g", 0, 0, 0.4191], ["Pd", "1d", 0.5, 0.5, 0.5], ["In", "2h", 0.5, 0.5, 0.1051], ["In", "2h", 0.5, 0.5, 0.3142]], "relaxed_in": "r²SCAN", "starting_structure": "a calculated one from the Alexandria database"}, "ground_state": {"method": "r²SCAN", "program": "our DFT code", "energy_above_hull_meV_per_atom": 31, "magnetic_order": "ferrimagnetic", "kind_of_order_is_decided_in_this_method": false}, "notes_on_the_results": {"notes": ["The remaining notes are on the crystal's structure and ground state.", "The magnetic order is undecided, since the lowest states are too close to rank with confidence."]}, "run_times": {"this_property": ["Our DFT code, r²SCAN single point with Bader charges (10 atoms, 484 k-points, spin-polarised): 26 s on 16 vCPUs (AMD EPYC)."]}}